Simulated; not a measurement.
{"formula": "MgScInTe3", "space_group": "Cmcm", "property": "Bader charges", "method": {"name": "r²SCAN+rVV10, with Bader's analysis of the density", "program": "our DFT code", "known_error": "In our tests on over 100 crystals, our DFT code's and VASP's mean charges of an element differed by 0.01 e in the median, and by about 0.3 e at most, in perchlorates, where our DFT code's match a calculation with all the electrons."}, "notes": ["Sites are numbered by element in the order of the structure's list, and are given only where an element's atoms differ by 0.05 e or more.", "A Bader charge is not an oxidation state: in a salt it's usually smaller, and in an alloy it also counts how the atoms share the space.", "Our own script averages the atoms' charges, and gives any maximum of the density on a bond between two like atoms of a non-metal or metalloid to those atoms.", "The values leave out spin–orbit coupling.", "The remaining notes are on the crystal's structure and ground state.", "Without spin–orbit coupling, a narrow gap in r²SCAN+rVV10 of a compound of Sb, Te, Hg or Tl can be too wide as well as too narrow."], "structure": {"cell": {"a": 4.305, "b": 14.837, "c": 11.296}, "sites": [["Mg", "4c", 0, 0.4584, 0.25], ["Sc", "4a", 0, 0, 0], ["In", "4c", 0, 0.7505, 0.25], ["Te", "4c", 0, 0.0749, 0.25], ["Te", "8f", 0, 0.3652, 0.043]], "relaxed_in": "r²SCAN+rVV10", "starting_structure": "a calculated one from the Open Quantum Materials Database"}, "values": {"mean_charges_e": {"Mg": 1.59, "Sc": 1.69, "In": 0.58, "Te": -1.29}, "charges_of_unlike_sites_e": {"Te1": -1.38, "Te2": -1.24}, "mean_basin_volumes_Å3": {"Mg": 6.7, "Sc": 12.3, "In": 29.5, "Te": 44.0}}, "ground_state": {"method": "r²SCAN+rVV10", "program": "our DFT code", "energy_above_hull_meV_per_atom": 79, "magnetic_order": "none"}, "run_times": {"this_property": ["Our DFT code, r²SCAN+rVV10 single point with Bader charges (12 atoms, 120 k-points): 39 s on 4 vCPUs (AMD EPYC)."]}}